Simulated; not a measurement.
{"material": "amorphous B₅₁N₃₅C₁₄ at 2.341 g/cm³", "nominal_atomic_percent": {"B": 51.0, "C": 14.0, "N": 35.0}, "how_its_cells_were_made": "Learned potentials (NEPs) cooled 6 melts of about 100 atoms (starting temperature 3900 to 4500 K) at 8.5 to 38 K/ps, at the stated density. Of several coolings of each, the amorphous one of lowest energy was annealed by the learned potential PET-MAD. The amorphous ones were 6 from NEP89. VASP, in r²SCAN+rVV10 without spin, then relaxed each glass's atoms at 0 K. Springs hindered gas molecules from forming while it was hot. The density is an input. So fast a quench leaves far more dangling bonds than a real film has, and the composition may really crystallise or unmix.", "cell": "Number 6 of 6. One cell's values scatter about the glass's.", "atoms_in_the_cell": {"B": 51, "C": 14, "N": 35}, "structure": {"method": "A learned potential's quench, last relaxed in r²SCAN+rVV10 by our DFT code.", "cubic_cell_side_angstrom": 9.503, "positions_angstrom": {"B": [[4.17, 8.89, 0.14], [8.47, 4.24, 6.43], [7.86, 9.31, 6.72], [5.76, 5.54, 3.03], [6.89, 2.13, 2.97], [1.95, 7.06, 5.92], [1.55, 4.78, 0.02], [0.87, 2.37, 0.46], [3.7, 3.78, 8.19], [6.98, 9.44, 3.81], [4.66, 3.7, 1.15], [9.36, 6.57, 2.75], [3.17, 2.88, 3.17], [9.5, 6.9, 0.12], [2.31, 8.06, 3.81], [8.3, 8.27, 0.85], [3.25, 1.54, 1.47], [7.86, 1.53, 0.72], [2.58, 7.04, 0.1], [3.74, 8.93, 5.67], [2.28, 1.32, 6.33], [4.68, 1.77, 9.11], [0.27, 4.47, 2.14], [5.61, 3.55, 6.5], [1.75, 0.11, 9.2], [1.47, 0.92, 3.56], [4.98, 7.82, 3.8], [7.3, 4.02, 1.36], [5.95, 0.52, 1.62], [6.53, 5.74, 5.85], [1.31, 3.7, 7.42], [7.19, 2.24, 5.53], [7.11, 8.67, 8.97], [5.1, 9.3, 7.68], [7.37, 7.0, 4.09], [3.63, 0.66, 4.08], [8.67, 3.5, 8.75], [3.15, 3.54, 5.85], [1.41, 2.95, 4.85], [5.76, 6.95, 7.93], [9.29, 8.65, 3.85], [0.54, 5.33, 4.7], [9.0, 1.27, 4.87], [4.88, 1.23, 6.34], [9.08, 1.22, 7.79], [2.34, 5.29, 4.24], [5.23, 5.76, 0.58], [6.44, 8.38, 6.0], [7.97, 4.23, 3.91], [6.79, 4.83, 8.35], [2.39, 6.51, 3.15]], "C": [[5.81, 4.72, 1.69], [0.98, 5.53, 3.12], [3.62, 6.49, 2.24], [8.89, 8.78, 7.75], [8.35, 1.38, 6.29], [8.5, 7.8, 8.78], [3.85, 6.41, 0.89], [7.3, 0.02, 0.82], [2.42, 8.36, 6.3], [0.69, 0.09, 7.94], [4.56, 0.72, 0.87], [1.71, 0.07, 6.84], [2.72, 3.74, 4.35], [6.9, 4.51, 6.76]], "N": [[3.54, 1.06, 5.51], [5.79, 5.8, 8.75], [8.38, 4.45, 2.45], [2.78, 8.5, 9.41], [5.17, 9.15, 6.23], [6.4, 8.14, 4.27], [1.85, 2.82, 6.33], [5.82, 2.28, 5.95], [8.72, 7.31, 3.85], [0.65, 1.91, 4.22], [1.9, 1.37, 0.54], [1.35, 6.27, 9.47], [4.6, 3.21, 9.22], [6.2, 6.96, 6.53], [4.66, 1.11, 7.85], [8.37, 0.21, 4.05], [7.27, 2.47, 1.59], [7.34, 2.86, 4.13], [6.15, 0.86, 3.09], [1.56, 5.77, 5.63], [3.7, 2.99, 1.89], [5.47, 8.28, 8.65], [8.96, 7.13, 1.46], [7.63, 4.24, 9.34], [8.98, 4.46, 5.05], [0.87, 3.84, 0.91], [4.8, 6.62, 3.09], [2.83, 1.36, 3.09], [2.27, 4.11, 8.4], [1.19, 9.01, 3.62], [6.8, 5.61, 4.24], [8.94, 2.05, 9.18], [9.38, 3.95, 7.54], [4.17, 3.84, 6.81], [3.81, 8.68, 4.07]]}}, "density": {"method": "It's an input.", "g_per_cm3": 2.34}, "pressure": {"method": "The static pressure at that density, in r²SCAN+rVV10 by our DFT code.", "known_error": "It was within 1.5 GPa of VASP's in 19 films. It depends on the quench, and isn't a prediction of a deposited film's stress.", "gpa": -5.8}, "thermal_conductivity": {"method": "Calculated by the harmonic theory of Allen and Feldman, in r²SCAN+rVV10 without spin, by our plane-wave PAW DFT code. That relaxed the cell's atoms again at its volume, to 0.003 eV/Å, and found its force constants by perturbation theory, at 500 eV and the k-point (¼, ¼, ¼). They were interpolated to 4×4×4 wavevectors, with the long-ranged forces of the Born charges. A mode's diffusivity sums its couplings to the others by the heat flux, and we gave that sum's delta function a Gaussian's standard deviation of 2.4 meV, which is four spacings of the lower half of the modes. The modes have Bose–Einstein statistics, and the structure is frozen at every temperature. Anharmonicity, the long free paths of sound waves, any electrons' heat and a film's interfaces are left out.", "known_error": "It failed its check, and can read far too low. For 17 films of silicon nitride, silicon and carbon at room temperature, it gave a median 0.7 of the measured value, and 0.4 to 1.0 for eight in ten. It told them apart no better than one constant does. Hydrogenated silicon came out at a third of the measured value, and a bulk diamond-like carbon at under a tenth. Three carbon films read 0.8 to 1.5 at room temperature, and 0.4 to 0.9 at 100 K.", "cautions": ["Some of these results are doubtful; see the notes after them."], "at_300_k_w_per_m_k": 1.7, "along_x_y_and_z_at_300_k_w_per_m_k": [1.76, 1.7, 1.64], "by_temperature_w_per_m_k": {"100 K": 0.447, "150 K": 0.795, "200 K": 1.14, "250 K": 1.44, "300 K": 1.7, "400 K": 2.07, "500 K": 2.32, "600 K": 2.48}, "notes_on_the_results": {"cautions": ["In this cell, some interpolated modes away from Γ are imaginary, and are left out.", "In this cell, halving or doubling the Gaussian changes the value at 100 K by 27%."]}}, "dielectric_response": {"method": "Perturbation theory in r²SCAN+rVV10 by our DFT code, on a shifted 2×2×2 mesh, with the ions' part from the harmonic modes at Γ. One soft mode can dominate that part in a cell.", "known_error": "These weren't checked against measurements, and defect levels in a quenched cell's gap can inflate them. In 16 cells the electronic constant was a median 7% above that of a method in VASP, and the static one 11%.", "electronic_dielectric_constant": 5.56, "static_dielectric_constant": 19.1, "mean_born_charges_e": {"B": 1.94, "C": -1.4, "N": -2.27}}, "run_times": ["r²SCAN+rVV10 relaxation, perturbation theory with a field and Allen–Feldman sums in our DFT code (100 atoms): 420 s on 16 vCPUs (AMD EPYC)."]}